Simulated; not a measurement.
{"formula": "La2Mg15In2", "space_group": "R-3m", "property": "electric field gradients and quadrupole couplings", "method": {"name": "r²SCAN", "program": "dft", "known_error": "In our tests on 74 crystals, 83 quadrupole couplings of various elements lay typically 10% from the measured ones, and within 25% four times in five, though small ones can be far off."}, "notes": ["The gradients are for atoms at rest. Vzz is the tensor's principal value of largest size. A coupling is the size of eQVzz/h, for the isotope's tabulated quadrupole moment Q (Stone, IAEA, INDC(NDS)-0833, 2021). A site's number counts its element's sites in the structure's order.", "Spin–orbit coupling is left out, which can move the gradients at and beside In. In our tests it moved some heavy elements' by next to nothing, and Bi's in Bi₂Se₃ by over half."], "caution": "Some of these results are doubtful; see the notes after them.", "values": {"sites": {"La": {"Vzz_1e21_V_per_m2": 0.57, "asymmetry": 0.0, "isotope": "139La", "quadrupole_coupling_size_MHz": 2.83, "highest_NQR_line_MHz": 0.606}, "Mg1": {"Vzz_1e21_V_per_m2": 0.79, "asymmetry": 0.52, "isotope": "25Mg", "quadrupole_coupling_size_MHz": 3.82, "highest_NQR_line_MHz": 1.09}, "Mg2": {"Vzz_1e21_V_per_m2": 1.19, "asymmetry": 0.52, "isotope": "25Mg", "quadrupole_coupling_size_MHz": 5.75, "highest_NQR_line_MHz": 1.64}, "Mg3": {"Vzz_1e21_V_per_m2": 0.69, "asymmetry": 0.9, "isotope": "25Mg", "quadrupole_coupling_size_MHz": 3.32, "highest_NQR_line_MHz": 0.892}, "In": {"Vzz_1e21_V_per_m2": -3.17, "asymmetry": 0.0, "Vzz_axis": "along c (towards a neighbouring In)", "isotope": "115In", "quadrupole_coupling_size_MHz": 59.2, "highest_NQR_line_MHz": 9.87}}}, "structure": {"cell": {"a": 10.296, "c": 15.191}, "sites": [["La", "6c", 0, 0, 0.327], ["Mg", "9d", 0.5, 0, 0.5], ["Mg", "18f", 0.3027, 0, 0], ["Mg", "18h", 0.1632, 0.8368, 0.488], ["In", "6c", 0, 0, 0.0988]], "relaxed_in": "r²SCAN", "starting_structure": "a calculated one from the Alexandria database"}, "ground_state": {"method": "r²SCAN", "program": "dft", "energy_above_hull_meV_per_atom": 27, "magnetic_order": "none"}, "notes_on_the_results": {"notes": ["By Löwdin's projections, In's p orbital along the axis of Vzz holds 0.97 electrons, and the two across it 1.19 each on average. These counts move charge from anions to cations, so they compare only between sites with like neighbours, and to about 0.03 electron. In our tests such counts followed large changes of a gradient, but not always those of about 10%.", "At La, Mg1, Mg2 and Mg3, a coarser mesh of k-points may change the gradient by up to a quarter, or by 0.04 × 10²¹ V/m² where it is small.", "Where the asymmetry is near 1, Vzz's sign and axis say little."]}, "run_times": {"this_property": ["r²SCAN single point with electric field gradients, 2 runs (19 atoms): 14 s (200 k-points) and 17 s (500 k-points) on 16 vCPUs (AMD EPYC).", "r²SCAN single point (19 atoms, 200 k-points): 21 s on 16 vCPUs (AMD EPYC).", "Together these used 14 vCPU-minutes."]}}